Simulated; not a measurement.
{"property": "capture of carriers at a defect's level", "host": "monoclinic HfO₂", "formula": "HfO2", "space_group": "P2_1/c", "defect": "Mg on a site of Hf next to an interstitial Li", "symbol": "Mg_Hf–Li_i", "level": "(0/-1)", "series": ["Capture at the levels of Mg_Hf–Li_i in monoclinic HfO₂", "Capture at the (0/-1) level of Mg_Hf in monoclinic HfO₂, alone and with a neighbouring defect", "Capture at the (0/-1) level of Li_i in monoclinic HfO₂, alone and with a neighbouring defect"], "method": "Every value is calculated by DFT, and not measured, in our plane-wave PAW DFT code. Each is under its method's name: the screened hybrid HSE06; DD-r²SCAN, which is r²SCAN with a share of 1/ε∞ = 0.22 of unscreened exact exchange; the middle-range hybrid HISS; or plain r²SCAN, whose gap is too narrow. The cell has 144 sites, on r²SCAN's lattice, with one mean-value k-point and smooth cutoffs centred on 510 eV (HSE06 and HISS) and 540 eV (DD-r²SCAN and r²SCAN). Each charge's start came from a search of many sites, shapes and spins in r²SCAN and HSE06, on an earlier build. HSE06 relaxed those starts. To find two states that a downhill path joins, one charge's structure is then given the other charge and relaxed. Each method relaxed both states at those spins, and followed each along the line through the minima, with closed shells kept unpolarised. Lower electronic states were searched for at both minima's structures, and not at the other points. The points take a looser SCF tolerance than the default, which moved a test's energy by under 0.2 meV. Where the carrier leaves its orbital on the defect, the difference of the two curves is extended as a straight line. Levels have Kumagai and Oba's correction (Phys. Rev. B 89, 195205), and count from that method's own band edges. The ions beyond the cell are added, as a second vibration that a point charge displaces, to the relaxation energies, Huang–Rhys factors, light, barriers and cross-sections. Cross-sections follow Alkauskas, Yan and Van de Walle (Phys. Rev. B 90, 075202), on each method's anharmonic curves. All take HSE06's electron–phonon coupling with the bands within 26 meV of the edge, uncorrected for the cell's charge, and a point charge's Sommerfeld factor at HSE06's harmonic mean mass. That analysis is by our own code. There is no spin–orbit coupling, dispersion term, vibrational entropy or narrowing of the gap by vibrations.", "lab_check": {"result": "This kind missed most of the marks that were set before it was compared with measurements. Only its levels passed. The figures are HSE06's, mostly for Si, Ge and GaN, and no gate oxide or silicon nitride was checked.", "levels": "Passed in HSE06 and DD-r²SCAN, and missed in the other two. 55 of 57 were found, and missed by 0.13 eV on average (10% of the gap), and by up to 0.67. DD-r²SCAN's missed by 0.13, HISS's by 0.18 and r²SCAN's by 0.28. Differences within a host missed by 0.14 eV, which is 90% of their mean size, though those over 0.2 eV had the right sign in 93% of pairs. The only three in oxides (Ga₂O₃ and ZnO) were all about 0.4 eV too shallow (34 to 71% of their depth). HSE06's gaps of GaN and AlN are 8% too narrow, and the other hybrids' 5 to 16% too wide. Oxides' gaps may be further off.", "relaxation_energies": "Missed. 20 were too large by 0.17 eV on average (53% of the measured mean), as an offset and not a factor, and the other hybrids' were larger still. In GaN about 0.07 eV of that comes from how the measured ones are defined. Changes within a host were good to 28%, and those over 0.1 eV had the right sign in 96% of pairs. Ten phonon energies were 37% too low, largely as they leave out the ions beyond the cell.", "light": "Missed. All 16 energies were too low, by 0.45 eV on average (17%; DD-r²SCAN's missed by 12% and HISS's by 11%) and by up to 1.3 in ZnO, though changes over 0.2 eV within a host all had the right sign. Ten widths in GaN were within 11% on average, but their order was unreliable.", "cross_sections": "Missed badly. 30 of 44 got a value. The 16 that release under three times their relaxation energy were off by a median factor of 10, and by up to 10⁵. The other 14 were off by a median factor of about 6,000, and by up to 10¹⁰ or more, nearly all too low, as were all 7 at attractive centres.", "barriers": "Missed. The cross-sections' own had a value for only 11, which missed by 0.02 eV on average, or as much as their size. Of the 16 classical barriers on the curves, 8 were under 0.1 eV, and the rest were 0.12 to 2.3 eV. So a high barrier or a small cross-section here doesn't show that the real capture is slow."}, "known_error": "A random sample, of 69 levels of 25 defects, was repeated in HSE06 in a cell about twice as large, at one k-point. In gaps over 2 eV the levels moved by 0.3% of the gap on average, the relaxation energies by 1.5% of their mean and the barriers by 5% of theirs. In narrower gaps those were 1.3%, 7% and 27%, the last mostly in a few cases. Cross-sections typically moved under twofold, but at worst by over 10⁵ (in Ge). By the later, fuller set of those repeats, about one in nine distances between the minima, and one in seven Huang–Rhys factors, moved by 10% or more. Searching 26 crossings in all coordinates changed their barriers by about 20% of their mean, and lowered 5 by over 0.1 eV. In a small cell, VASP's HSE06 repeated 172 sums of the two relaxation energies to 0.3% of their mean in the wider gaps, and to 0.5% in the narrower. In one more it ended in another electronic state, and was 55% higher. A barrier that rests on an extended curve is rough. Searching 61 defects again, with three times the random moves, found a lower state at 7 of their 183 stable charges (4%).", "definitions": "Q is the mass-weighted distance along the straight line from the higher charge's minimum (x = 0) to the lower's (x = 1). A charge's relaxation energy is its energy at the other's structure above its own minimum. Its phonon energy is from the cell's curvature along Q about that minimum, and its Huang–Rhys factor counts the phonons in its relaxation. A barrier on the curves is the least classical energy at which the two states meet, with the carrier at its band's edge. Tunnelling or a crossing off the line can make a real activation energy far lower, and a repulsive centre's field adds to it. Marcus's is (released − λ)²/4λ, for the mean relaxation energy λ, where the two are within twofold. A capture is inverted if it releases more than the final charge's relaxation energy. Light's energies are vertical ones, between the level and that band's edge. They're given where they lie in the gap and both charges keep the carrier on the defect, and don't show that it glows. A width is at half height, for a Gaussian. It takes one vibration along the line for all those in the cell, and so is narrower than they would give wherever soft and stiff ones both take part. A cross-section is for direct capture by many phonons alone, into one final structure, and is the coefficient over √(3kT/m), with the density-of-states mass. It leaves out capture through excited or hydrogen-like states, other vibrations, Auger capture and light, so a real one can be far larger. The carrier is taken to be in its band, though many oxides trap holes by themselves. A host's atom between the sites, with an empty site beside it, has sometimes just swung aside by about 1 Å, with its bonds whole. A small v is a vacancy.", "notes_with_values_in_HSE06_unless_they_name_another_method": ["In this host HSE06 traps a hole with no defect, about 0.11 eV from its band's edge. So a defect binds one only by as much as its level is deeper than that.", "Some of these results are doubtful; see the notes after them."], "band_gap_eV": {"HSE06": 5.72, "DD-r²SCAN": 6.58, "HISS": 6.58, "r²SCAN": 4.59}, "level_above_valence_band_eV": {"HSE06": 0.69, "DD-r²SCAN": 1.19, "HISS": 1.24, "r²SCAN": 0.13}, "distance_between_the_minima_u½Å": {"HSE06": 3.22, "DD-r²SCAN": 3.37, "HISS": 3.45, "r²SCAN": 0.83}, "longest_move_of_an_atom_Å": {"HSE06": 0.18, "DD-r²SCAN": 0.19, "HISS": 0.19, "r²SCAN": 0.03}, "part_of_each_relaxation_energy_from_ions_beyond_the_cell_eV": 0.28, "states": [{"charge": 0, "net_spin_μB": 1, "structure_in_HSE06": "One Mg lies 0.38 Å from a 7-fold site of Hf, with 6 O at 2.01 to 2.27 Å and 1 Li at 2.35 Å. One Li lies between the sites, with 5 O at 1.85 to 2.18 Å, 1 Mg at 2.35 Å and 2 Hf at 2.74 to 2.78 Å. Those two atoms are 2.35 Å apart.", "relaxation_is_a_rough_one_from_an_extended_curve_in": "HSE06, DD-r²SCAN, HISS and r²SCAN", "relaxation_energy_eV": {"HSE06": 1.12, "DD-r²SCAN": 1.2, "HISS": 1.42, "r²SCAN": 0.34}, "phonon_energy_meV": {"HSE06": 27, "DD-r²SCAN": 28, "HISS": 29, "r²SCAN": 22}, "Huang_Rhys_factor": {"HSE06": 34.0, "DD-r²SCAN": 36.0, "HISS": 43.0, "r²SCAN": 5.8}}, {"charge": -1, "net_spin_μB": 0, "structure_in_HSE06": "One Mg lies 0.33 Å from a 7-fold site of Hf, with 6 O at 2.01 to 2.31 Å and 1 Li at 2.30 Å. One Li lies between the sites, with 5 O at 1.89 to 2.06 Å, 1 Mg at 2.30 Å and 1 Hf at 2.71 Å. Those two atoms are 2.30 Å apart.", "relaxation_energy_eV": {"HSE06": 1.33, "DD-r²SCAN": 1.42, "HISS": 1.5, "r²SCAN": 0.37}, "phonon_energy_meV": {"HSE06": 30, "DD-r²SCAN": 30, "HISS": 31, "r²SCAN": 33}, "Huang_Rhys_factor": {"HSE06": 38.0, "DD-r²SCAN": 41.0, "HISS": 43.0, "r²SCAN": 6.2}}], "electron_capture": {"reaction": "Mg_Hf–Li_i(0) + e⁻ → Mg_Hf–Li_i(-1)", "centre": "neutral", "energy_released_eV": {"HSE06": 5.03, "DD-r²SCAN": 5.39, "HISS": 5.34, "r²SCAN": 4.46}, "barrier_rests_on_an_extended_curve_in": "r²SCAN", "barrier_on_the_curves_eV": {"HSE06": "over 2.5", "DD-r²SCAN": "over 2.5", "HISS": "over 2.5", "r²SCAN": "over 2.5"}, "Marcus's_barrier_eV": {"HSE06": "over 2.5", "DD-r²SCAN": "over 2.5", "HISS": "over 2.5", "r²SCAN": "over 2.5"}, "emitted_light_eV": {"HSE06": 3.7, "DD-r²SCAN": 3.97, "HISS": 3.83, "r²SCAN": 4.09}, "its_width_at_0_K_eV": {"HSE06": 0.55, "DD-r²SCAN": 0.55, "HISS": 0.56, "r²SCAN": 0.39}, "doubts_on_the_cross_section": "In HSE06 the capture releases over three times its relaxation energy, where one vibration gives far too little, and other routes usually take over.", "direct_multiphonon_cross_section_at_300_K_cm²": {"HSE06": "under 1e-24", "DD-r²SCAN": "under 1e-24", "HISS": "under 1e-24", "r²SCAN": "under 1e-24"}, "in_HSE06": {"coupling_eV_per_u½Å": 0.0062, "coupling_taken_at": "Mg_Hf–Li_i(0)", "Sommerfeld_factor_at_300_K": 1.0}}, "hole_capture": {"reaction": "Mg_Hf–Li_i(-1) + h⁺ → Mg_Hf–Li_i(0)", "centre": "attractive", "energy_released_eV": {"HSE06": 0.69, "DD-r²SCAN": 1.19, "HISS": 1.24, "r²SCAN": 0.13}, "barrier_rests_on_an_extended_curve_in": "HSE06, DD-r²SCAN, HISS and r²SCAN", "barrier_on_the_curves_eV": {"HSE06": 0.04, "DD-r²SCAN": 0.0, "HISS": 0.01, "r²SCAN": 0.03}, "Marcus's_barrier_eV": {"HSE06": 0.06, "DD-r²SCAN": 0.0, "HISS": 0.01, "r²SCAN": 0.04}, "absorbed_light_that_frees_the_carrier_eV": {"HSE06": 2.02, "DD-r²SCAN": 2.61, "HISS": 2.74, "r²SCAN": 0.5}, "doubts_on_the_cross_section": "A value over 1.4e-14 cm² passes what s-wave scattering allows at 300 K, so it only shows that the capture is very fast.", "direct_multiphonon_cross_section_at_300_K_cm²": {"HSE06": 2.8e-13, "DD-r²SCAN": 1.6e-12, "HISS": 1.1e-12, "r²SCAN": 6.1e-14}, "its_range_among_the_hybrids_in_decades": 0.8, "in_HSE06": {"coupling_eV_per_u½Å": 0.05, "coupling_taken_at": "Mg_Hf–Li_i(0)", "Sommerfeld_factor_at_300_K": 15.0, "coefficient_at_300_K_cm³_per_s": 1.8e-06, "cross_section_cm²": {"150 K": 3.9e-13, "450 K": 2.2e-13}, "its_activation_energy_near_300_K_eV": -0.01}}, "agreement_between_methods": {"the_level_lies": {"in the gap's lower half": "HSE06, DD-r²SCAN, HISS and r²SCAN"}, "the_lower_barrier_on_the_curves_is": {"the hole's": "HSE06, DD-r²SCAN, HISS and r²SCAN"}, "the_electron's_capture_is": {"inverted": "HSE06, DD-r²SCAN, HISS and r²SCAN"}, "the_hole's_capture_is": {"not inverted": "HSE06, DD-r²SCAN, HISS and r²SCAN"}, "range_of_λ_among_the_hybrids_as_percent_of_its_mean": 18}, "atoms_in_HSE06": {"orbital_that_takes_the_carrier": "By Löwdin's projections at x = 0.5 and one k-point, which can make like atoms differ, it has 60% on O8 (mostly p), 6% on O4 (mostly p) and 6% on O3 (mostly p), and 3% on the half of the atoms that is furthest from the defect.", "bonds_and_near_distances_that_change_most_Å_from_0_to_-1": ["O8–Li1 2.181 → 2.023", "O8–Hf4 2.184 → 2.026", "Hf3–O8 2.253 → 2.104", "O10–Hf4 2.190 → 2.328", "Hf2–Li1 2.782 → 2.919", "O2–Li1 1.941 → 2.063"], "columns": "atom | place at x = 0, in Å from the defect's middle | move to x = 1, in Å | moments at x = 0 and 1, in μB | Bader charges likewise", "nearest_atoms": ["Mg1 | 0.60 0.22 -0.99 | -0.04 0.09 0.03 | 0.01 0.00 | 1.76 1.76", "Li1 | -0.60 -0.22 0.99 | -0.10 0.12 -0.07 | 0.01 0.00 | 0.88 0.88", "O1 | -1.64 -1.58 1.69 | -0.01 0.03 -0.01 | 0.00 0.00 | -1.41 -1.41", "O2 | 1.12 -1.10 0.79 | -0.01 0.01 0.02 | 0.00 0.00 | -1.47 -1.46", "O3 | -1.07 0.91 2.53 | -0.02 -0.01 0.10 | 0.05 0.00 | -1.39 -1.41", "O4 | -1.25 -0.69 -0.84 | 0.00 -0.05 -0.05 | 0.04 0.00 | -1.42 -1.43", "O5 | -0.26 1.02 -2.61 | 0.00 -0.01 -0.04 | 0.02 0.00 | -1.39 -1.40", "O6 | 1.64 -1.26 -1.89 | -0.02 0.02 0.01 | 0.00 0.00 | -1.44 -1.43", "O7 | 2.12 1.46 -1.67 | 0.00 0.02 -0.01 | 0.00 0.00 | -1.45 -1.46", "O8 | -0.67 1.75 0.06 | 0.03 0.01 0.06 | 0.77 0.00 | -0.89 -1.43", "O9 | 1.68 1.48 1.10 | 0.07 0.00 0.01 | 0.01 0.00 | -1.40 -1.40", "Hf1 | -2.92 -0.10 2.44 | -0.01 0.00 0.02 | 0.00 0.00 | 2.76 2.75", "Hf2 | 0.10 -2.72 1.98 | -0.01 0.03 0.00 | 0.00 0.00 | 2.75 2.76", "Hf3 | 0.13 2.53 2.02 | -0.02 -0.05 -0.07 | 0.00 0.00 | 2.76 2.75", "Hf4 | -2.47 2.96 -0.20 | 0.16 -0.09 0.02 | 0.01 0.00 | 2.76 2.76", "O10 | -3.54 3.98 -1.82 | 0.01 -0.01 -0.01 | 0.00 0.00 | -1.41 -1.41"]}, "curves_in_HSE06": {"columns": "x | Q in u½Å | the cell's energy in eV above its own minimum, of Mg_Hf–Li_i(0) | of Mg_Hf–Li_i(-1). Brackets mark a point that the curve leaves out, as one charge's electrons are changing their state there or before it, and a dash one that wasn't obtained.", "points": ["-1.64 | -5.26 | 2.605 | 6.698", "-1.21 | -3.89 | 1.404 | 4.775", "-0.80 | -2.58 | 0.606 | 3.227", "-0.41 | -1.31 | 0.153 | 2.008", "0.00 | 0.00 | 0.000 | 1.041", "0.25 | 0.80 | 0.054 | 0.596", "0.50 | 1.61 | 0.203 | 0.270", "0.75 | 2.41 | (0.397) | 0.069", "1.00 | 3.22 | (0.512) | 0.000", "1.36 | 4.37 | (0.679) | 0.150", "1.71 | 5.51 | (1.125) | 0.614", "2.06 | 6.63 | (1.902) | 1.417", "2.42 | 7.77 | – | 2.620"]}, "host_crystal": {"primitive_cell_Å": ["5.1136 0.0000 -0.0068", "0.0000 5.1816 0.0000", "-0.8647 0.0000 5.2237"], "supercell_matrix": [[-1, 2, -1], [1, 2, 1], [2, -1, -1]], "nearest_image_Å": 12.4, "means_over_directions_in_r²SCAN": {"optical_permittivity": 4.55, "static_permittivity": 17.6, "mean_longitudinal_optical_phonon_meV": 83}, "masses_of_one_band_and_valley_in_HSE06": {"electron": {"density_of_states": 1.6, "harmonic_mean": 1.3}, "hole": {"density_of_states": 3.1, "harmonic_mean": 2.7}}}, "notes_on_the_results": {"notes_with_values_in_HSE06_unless_they_name_another_method": ["Mg_Hf–Li_i(0) is never the lowest charge (a negative U), by at least 0.31 eV: +1 and -1 are equal at 1.01 eV from the valence band's edge.", "In HSE06 the carrier changes its orbital on the defect between the minima. The curves keep to one orbital, so barriers beyond that change are less sure.", "In r²SCAN the carrier's orbital reaches across much of the cell, so its values may depend on the cell's size."]}, "run_times": ["HSE06 relaxation and search for lower electronic states in our DFT code, 3 runs (145 atoms): 33 to 41 s each on one H100.", "HSE06 in our DFT code: both charges' relaxations, the points of both curves, and the searches for lower electronic states (145 atoms): 268 s on one H100.", "HSE06 relaxation of the perfect supercell, and band edges in the primitive cell, in our DFT code (144 atoms): 19 s on one H200.", "HSE06 electron–phonon couplings with the band edges in our DFT code (145 atoms): 140 s on one H100.", "DD-r²SCAN in our DFT code: both charges' relaxations, the points of both curves, and the searches for lower electronic states (145 atoms): 303 s on one H100.", "DD-r²SCAN relaxation of the perfect supercell, and band edges in the primitive cell, in our DFT code (144 atoms): 17 s on one H200.", "HISS in our DFT code: both charges' relaxations, the points of both curves, and the searches for lower electronic states (145 atoms): 327 s on one H100.", "HISS relaxation of the perfect supercell, and band edges in the primitive cell, in our DFT code (144 atoms): 49 s on one H200.", "r²SCAN in our DFT code: both charges' relaxations, the points of both curves, and the searches for lower electronic states (145 atoms): 1,127 s on 32 vCPUs (AMD EPYC 9755).", "r²SCAN relaxation of the perfect supercell, and band edges in the primitive cell, in our DFT code (144 atoms): 20 s on 32 vCPUs (AMD EPYC)."]}